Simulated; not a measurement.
{"reaction": "GaMe2(vinyl) → GaHMe2 + C2H2", "what": "β-Hydride elimination from vinyl in dimethyl(vinyl)gallium, in the gas", "ligands": {"Me": "methyl", "vinyl": "vinyl"}, "about": "Each species is calculated as one uncharged molecule in vacuum, in its lowest form found, whatever its form in a real solid, liquid or vapour. Molecules are chosen to fill series, and some have never been made.", "series": ["β-Hydride elimination from vinyl in MMe2(vinyl), in the gas", "β-Hydride elimination from X in GaMe2X, in the gas", "β-Hydride elimination from vinyl in Ga(vinyl)Z2, in the gas"], "method": {"program": "The DFT code, in Gaussian basis sets, with all electrons and scalar relativity (X2C).", "structures": "Shapes, conformers and spins were searched with the learned potential OrbMol-v2. The lowest few of each spin were then relaxed in PBE0-D3(BJ), which also gave the harmonic vibrations. That used x2c-TZVPPall on C and H, and the energies' basis on other atoms.", "energies": "Single points on those structures, each with a search for lower electronic states, in x2c-TZVPPall (quadruple zeta from K on) with added diffuse functions, and with no counterpoise correction. Open shells are unrestricted, and so is a singlet where that lowers it. Each species has the spin that is lowest in ωB97M-V, which is the main method. ωB97M(2) is a double hybrid.", "CCSD(T)": "On restricted Hartree–Fock orbitals, in x2c-TZVPPall, plus MP2's change on going to x2c-QZVPPall with added diffuse functions. Hf to Hg instead have cc-pwCVTZ-PP and cc-pwCVQZ-PP, with core potentials. The valence is correlated, with any shells just under it, and the rest is frozen. It isn't extrapolated to a complete basis.", "thermal_terms": "An ideal gas at 1 bar, of rigid rotors with PBE0-D3(BJ)'s unscaled harmonic vibrations. The entropy of modes under about 100 cm⁻¹ is damped by Grimme's formula. Only one conformer counts, so entropies and free energies of floppy molecules are rough. All the methods share these terms, and the spin–orbit shift.", "charges_and_bond_orders": "Intrinsic charges and spin populations come from the DFT code's own form of intrinsic atomic orbitals, and bond orders are Wiberg–Mayer indices in similar orbitals.", "spin_orbit_coupling": "Only degenerate radicals' first-order lowering is counted, from their PBE0 orbitals, or for a free atom from the DFT code's built-in PBE atom."}, "check_against_measurements": "This kind of step is unchecked, as the check had no such case. On 16 measured enthalpies of reductive elimination (of H2, CH4, SiH4 or a halogen, mostly from groups 13 and 14), ωB97M-V is off by a mean of 11 kJ/mol (3.7%), and passes the marks that were set beforehand.", "check_of_the_search": "Of 139 random reactions that were searched again, with 2.5 times the effort and other random starts, 0 of 263 species and 2 of 32 saddles came out over 4 kJ/mol lower. The largest fall in a barrier was 41 kJ/mol (13%). The reaction enthalpies moved by a mean of 0.1 kJ/mol (0.04%). That leaves out 1 whose repeat hadn't ended.", "products_less_reactants": {"enthalpy_at_298_K_kJ_per_mol": {"ωB97M-V": 171.1, "PBE0-D3(BJ)": 190.5, "r²SCAN-D4": 181.5, "ωB97M(2)": 168.9, "CCSD(T)": 168.9}, "agreement": "The 5 values agree on its sign. They span 22 kJ/mol, or 13% of ωB97M-V's.", "its_parts_kJ_per_mol": {"ωB97M-V electronic energy": 189.9, "spin–orbit shift": 0.0, "PBE0-D3(BJ) zero-point energy": -21.5, "heating to 298 K": 2.7}, "PBE0-D3(BJ)_entropy_at_298_K_J_per_mol_K": 133, "ωB97M-V_Gibbs_energy_at_1_bar_kJ_per_mol": {"298 K": 132, "500 K": 103, "700 K": 74}, "D3(BJ)_dispersion's_part_of_PBE0's_value_kJ_per_mol": 7.6}, "barrier": {"path": "One step, in the reactant's spin, in which a hydrogen moves from the ligand's β carbon to the centre, through a four-membered ring. No other mechanism was searched, and one may be faster.", "search": "It's the lowest found in 16 tries with the learned potential OrbMol-v2, refined in PBE0-D3(BJ). It was followed downhill to both sides in PBE0-D3(BJ) too.", "check_against_measurements": "This reaction counts as unchecked, as the check had too few cases like it. A check on 9 measured activation energies (of β-hydride elimination from alkyls of B, Al and Ga, and of the decay of SiH4, Si2H6 and GeH4) missed its marks, as only 5 gave a saddle in PBE0. With ωB97M-V added for such saddles, 9 of the same cases give one, and ωB97M-V is off by a mean of 10 kJ/mol (6.3%), and most on Si2H6, whose saddle lies under its products. Its changes between like molecules are 83% off, and too few are clear for a verdict.", "from_the_separate_reactants_to_the_saddle_without_tunnelling": {"enthalpy_at_298_K_kJ_per_mol": {"ωB97M-V": 214.4, "PBE0-D3(BJ)": 215.1, "r²SCAN-D4": 200.8, "ωB97M(2)": 214.9, "CCSD(T)": 214.1}, "agreement": "The 5 values agree on its sign. They span 14 kJ/mol, or 7% of ωB97M-V's.", "its_parts_kJ_per_mol": {"ωB97M-V electronic energy": 231.8, "spin–orbit shift": 0.0, "PBE0-D3(BJ) zero-point energy": -16.2, "heating to 298 K": -1.2}, "PBE0-D3(BJ)_entropy_at_298_K_J_per_mol_K": -15, "ωB97M-V_Gibbs_energy_at_1_bar_kJ_per_mol": {"298 K": 219, "500 K": 220, "700 K": 220}, "D3(BJ)_dispersion's_part_of_PBE0's_value_kJ_per_mol": -1.5}, "saddle_in_PBE0-D3(BJ)": {"imaginary_wavenumber_cm⁻¹": 737, "breaking": [{"bond": "C–H", "length_Å": 1.81, "order": 0.23}, {"bond": "Ga–C", "length_Å": 2.179, "order": 0.43}], "forming": [{"bond": "Ga–H", "length_Å": 1.649, "order": 0.62}], "moving_hydrogen's_intrinsic_charge_e": -0.12, "centre's_intrinsic_charge_e": 0.72, "atoms_Å": "Ga 0.000 0.000 0.000; C 1.752 -0.865 0.176; H 2.479 -0.167 0.593; H 2.111 -1.193 -0.801; H 1.691 -1.737 0.827; C -1.759 -0.729 -0.474; H -2.002 -1.590 0.150; H -2.532 0.028 -0.340; H -1.767 -1.049 -1.517; C -0.131 2.013 1.127; C -0.308 1.049 1.886; H 0.169 1.530 -0.592; H -0.030 3.026 0.797; H -0.505 0.679 2.871"}}, "rates": {"method": "Transition-state theory for this one path, with no tunnelling or recrossing. It's capped where the step or its reverse would outrun the collisions of hard spheres 5 Å across. It's the forward rate alone, in the high-pressure limit, so a small molecule at a reactor's pressure can be far slower, and a surface far faster. The rates aren't checked against measurements, and an error of 10 kJ/mol changes one 8-fold at 300 °C. The methods share their entropies, whose error can be tenfold too, and isn't in the spread.", "200 °C": {"log10_of_the_rate_per_s": {"ωB97M-V": -11.3, "PBE0-D3(BJ)": -11.3, "r²SCAN-D4": -9.8, "ωB97M(2)": -11.3, "CCSD(T)": -11.2}, "spread_across_methods_in_powers_of_ten": 1.6, "in_ωB97M-V": {"set_by": "the saddle", "ΔH_kJ_per_mol": 215, "log10_of_the_prefactor_of_exp(−ΔH/RT)_per_s": 12.5}}, "300 °C": {"log10_of_the_rate_per_s": {"ωB97M-V": -7.0, "PBE0-D3(BJ)": -7.0, "r²SCAN-D4": -5.7, "ωB97M(2)": -7.0, "CCSD(T)": -6.9}, "spread_across_methods_in_powers_of_ten": 1.3, "in_ωB97M-V": {"set_by": "the saddle", "ΔH_kJ_per_mol": 215, "log10_of_the_prefactor_of_exp(−ΔH/RT)_per_s": 12.6}}, "400 °C": {"log10_of_the_rate_per_s": {"ωB97M-V": -3.9, "PBE0-D3(BJ)": -4.0, "r²SCAN-D4": -2.9, "ωB97M(2)": -4.0, "CCSD(T)": -3.9}, "spread_across_methods_in_powers_of_ten": 1.1, "in_ωB97M-V": {"set_by": "the saddle", "ΔH_kJ_per_mol": 215, "log10_of_the_prefactor_of_exp(−ΔH/RT)_per_s": 12.8}}}, "species": [{"species": "GaMe2(vinyl)", "name": "dimethyl(vinyl)gallium", "formula": "C4H9Ga", "spin": "singlet", "starts_relaxed": {"by the learned potential": 32, "by DFT, until clearly higher": 1}, "in_PBE0-D3(BJ)": {"bonds_to_the_centre": [{"ligand": "Me", "count": 2, "distances_Å": {"Ga–C": 1.961}, "bond_order": 0.88, "relaxed_force_constant_N_per_m": 229, "ligand's_intrinsic_charge_e": -0.31}, {"ligand": "vinyl", "count": 1, "distances_Å": {"Ga–C": 1.95}, "bond_order": 0.87, "relaxed_force_constant_N_per_m": 241, "ligand's_intrinsic_charge_e": -0.29}], "angles_degrees": {"C–Ga–C": [119, 120, 121]}, "centre's_charge_e": {"intrinsic": 0.91, "Bader": 1.33}, "dipole_moment_D": 0.03, "highest_filled_level_eV": -7.5, "orbital_gap_eV": 6.37, "zero_point_energy_kJ_per_mol": 296.4, "entropy_at_298_K_J_per_mol_K": 389, "strongest_harmonic_infrared_bands_[cm⁻¹,km/mol]": [[582, 102], [708, 42], [778, 63], [1008, 43], [1226, 31]], "atoms_Å": "Ga 0.000 0.000 0.000; C 1.863 -0.563 -0.241; H 2.579 0.242 -0.079; H 2.009 -0.957 -1.250; H 2.097 -1.374 0.453; C -1.468 -1.254 -0.341; H -1.336 -2.166 0.246; H -2.443 -0.828 -0.106; H -1.468 -1.553 -1.393; C 0.619 2.691 0.836; C -0.363 1.824 0.586; H 0.435 3.711 1.167; H 1.665 2.418 0.720; H -1.384 2.175 0.725"}}, {"species": "GaHMe2", "name": "hydridodimethylgallium", "formula": "C2H7Ga", "spin": "singlet", "starts_relaxed": {"by the learned potential": 16, "by DFT, until clearly higher": 1}, "in_PBE0-D3(BJ)": {"bonds_to_the_centre": [{"ligand": "H", "count": 1, "distances_Å": {"Ga–H": 1.565}, "bond_order": 0.92, "relaxed_force_constant_N_per_m": 216, "ligand's_intrinsic_charge_e": -0.18}, {"ligand": "Me", "count": 2, "distances_Å": {"Ga–C": 1.959}, "bond_order": 0.9, "relaxed_force_constant_N_per_m": 232, "ligand's_intrinsic_charge_e": -0.31}], "angles_degrees": {"C–Ga–C": [121], "C–Ga–H": [119, 121]}, "centre's_charge_e": {"intrinsic": 0.8, "Bader": 1.27}, "dipole_moment_D": 0.6, "highest_filled_level_eV": -7.66, "orbital_gap_eV": 6.71, "zero_point_energy_kJ_per_mol": 203.4, "entropy_at_298_K_J_per_mol_K": 322, "strongest_harmonic_infrared_bands_[cm⁻¹,km/mol]": [[562, 59], [742, 66], [774, 87], [785, 68], [1936, 252]], "atoms_Å": "Ga 0.000 0.000 0.000; H -0.728 -0.701 -1.194; C -0.980 1.199 1.199; H -0.917 0.829 2.226; H -0.518 2.190 1.194; H -2.031 1.305 0.932; C 1.911 -0.339 0.271; H 2.302 0.150 1.163; H 2.475 0.019 -0.595; H 2.100 -1.412 0.346"}}, {"species": "C2H2", "name": "acetylene", "formula": "C2H2", "smiles": "C#C", "spin": "singlet"}], "run_times": ["search over shapes, conformers and spins, with the learned potential OrbMol-v2, 3 runs (4 to 14 atoms): 14 to 74 s each on 4 vCPUs (AMD EPYC, Intel Xeon).", "PBE0-D3(BJ) relaxations and vibrations, in the DFT code, 3 runs (4 to 14 atoms): 8 to 167 s each on 4 vCPUs (AMD EPYC).", "single points in four functionals, with PBE0's charges and bond orders, in the DFT code, 4 runs (4 to 14 atoms): 18 to 148 s each on 4 vCPUs (AMD EPYC).", "CCSD(T) in a triple-zeta basis, and MP2 in a quadruple-zeta one, in the DFT code, 2 runs (14 atoms): 51 to 60 s each on 16 vCPUs (AMD EPYC).", "CCSD(T) in a triple-zeta basis, and MP2 in a quadruple-zeta one, in the DFT code (10 atoms): 27 s on 8 vCPUs (AMD EPYC).", "CCSD(T) in a triple-zeta basis, and MP2 in a quadruple-zeta one, in the DFT code (4 atoms): 8 s on 4 vCPUs (AMD EPYC).", "search for the saddle point, with the learned potential OrbMol-v2 (14 atoms): 239 s on 4 vCPUs (AMD EPYC).", "PBE0-D3(BJ) saddle search and vibrations, in the DFT code (14 atoms): 362 s on 4 vCPUs (AMD EPYC)."]}